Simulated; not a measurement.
{"formula": "WNi9Zn2", "space_group": "P4/mmm", "property": "Bader charges", "method": {"name": "r²SCAN, with Bader's analysis of the density", "program": "our DFT code", "known_error": "In our tests on over 100 crystals, our DFT code's and VASP's mean charges of an element differed by 0.01 e in the median, and by about 0.3 e at most, in perchlorates, where our DFT code's match a calculation with all the electrons."}, "notes": ["Sites are numbered by element in the order of the structure's list, and are given only where an element's atoms differ by 0.05 e or more.", "A Bader charge is not an oxidation state: in a salt it's usually smaller, and in an alloy it also counts how the atoms share the space.", "Our own script averages the atoms' charges, and gives any maximum of the density on a bond between two like atoms of a non-metal or metalloid to those atoms.", "Electrons between the atoms, as in an electride, count as an atom's unless the density has a maximum there.", "The values leave out spin–orbit coupling.", "The remaining notes are on the crystal's structure and ground state.", "r²SCAN can give a metal moments that are too large, or that the real one lacks, and can choose the wrong order."], "caution": "The crystal's structure or ground state is in some doubt; see the notes after the results.", "values": {"mean_charges_e": {"W": 0.87, "Ni": -0.16, "Zn": 0.31}, "charges_of_unlike_sites_e": {"Ni1": -0.27, "Ni2": -0.1, "Ni3": -0.11, "Ni4": -0.2}, "mean_basin_volumes_Å3": {"W": 13.1, "Ni": 11.1, "Zn": 10.6}}, "structure": {"cell": {"a": 3.561, "c": 10.596}, "sites": [["W", "1a", 0, 0, 0], ["Ni", "1c", 0.5, 0.5, 0], ["Ni", "2e", 0, 0.5, 0.5], ["Ni", "2h", 0.5, 0.5, 0.3348], ["Ni", "4i", 0, 0.5, 0.1664], ["Zn", "2g", 0, 0, 0.3367]], "relaxed_in": "r²SCAN", "starting_structure": "a calculated one from the Alexandria database"}, "ground_state": {"method": "r²SCAN", "program": "our DFT code", "energy_above_hull_meV_per_atom": 7, "magnetic_order": "antiferromagnetic", "kind_of_order_is_decided_in_this_method": false}, "notes_on_the_results": {"notes": ["The remaining notes are on the crystal's structure and ground state.", "The magnetic order is undecided, since the lowest states are too close to rank with confidence."]}, "run_times": {"this_property": ["Our DFT code, r²SCAN single point with Bader charges (24 atoms, 392 k-points, spin-polarised): 92 s on 16 vCPUs (AMD EPYC)."]}}